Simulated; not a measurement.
{"series": "Core levels of the products of the adsorption of the chlorosilanes on amorphous InGaZnO₄ with 6.9 OH per nm²", "what_changes": "the number of Cl", "about": "These values are gathered from the members' own records, and the series may have further members that aren't given here. A pair of members is compared in the methods that have both. The methods disagree on it if two put it in opposite orders, each by more than any stated margin, and it's otherwise too close to tell if one is within that margin. Signs are counted likewise. A percentage is null where the mean size is within the margin. Agreement between methods doesn't show that they're right.", "quantities": [{"quantity": "Si 2p3/2 binding energy from the clean face's vacuum level, in eV", "methods_and_checks": ["Plane-wave PAW DFT in VASP 6.6.1, as the difference of total energies with and without a core hole, corrected on a surface for the hole's periodic images. Each functional takes the same structure, which r²SCAN+rVV10 in our DFT code relaxed, mostly from a learned potential's proposal. Each element's binding energies are tied to one measured line, so the functionals' agreement on their size shows little, and it's their changes between members that test them. The runs have a frozen core, and on our test molecules r²SCAN's 2p shifts of Al, Si, P and S were on average 6 to 7% larger than all-electron PySCF's, by up to 0.6 eV, and some metals' were off by as large a share or more. A small shift whose initial- and final-state parts nearly cancel can be off by a larger one. A member with unlike atoms of an element gives the sort that its note names. Unless the quantity names an element, that atom can be of another element from one member to the next, as the one that binds comes first. Outside metals each face has its own zero, its vacuum level, so a change of binding energy between faces includes that of their potentials, and spectra wouldn't show it as it stands. Members can differ in their site and coverage, and their own records have the known errors."], "members": [{"member": "SiH2Cl2", "note": "2p3/2 of Si in ClH2Si, bonded to 2 H and Cl, and to O of the surface; its sort is unchecked against measurements", "r²SCAN": 106.78, "HSE06": 106.86, "PBEsol": 106.62}, {"member": "SiHCl3", "note": "2p3/2 of Si in Cl2HSi, bonded to H and 2 Cl, and to O of the surface; its sort is unchecked against measurements", "r²SCAN": 107.91, "HSE06": 108.03, "PBEsol": 107.68}, {"member": "SiCl4", "note": "2p3/2 of Si in Cl3Si, bonded to 3 Cl, and to O of the surface; its sort is unchecked against measurements", "r²SCAN": 108.35, "HSE06": 108.46, "PBEsol": 108.05}], "agreement": {"margin": 0.1, "all methods": {"on_each_member's_sign": {"agree": 3, "disagree": 0}, "on_each_pair's_order": {"agree": 3, "disagree": 0}}, "HSE06 against r²SCAN": {"on_each_member's_sign": {"agree": 3, "disagree": 0}, "on_each_pair's_order": {"agree": 3, "disagree": 0}, "mean_difference": 0.103, "mean_absolute_difference_as_percent_of_the_mean_size": 0.1, "mean_absolute_difference_in_changes_between_members_as_percent_of_their_mean_size": 2.5}, "PBEsol against r²SCAN": {"on_each_member's_sign": {"agree": 3, "disagree": 0}, "on_each_pair's_order": {"agree": 3, "disagree": 0}, "mean_difference": -0.23, "mean_absolute_difference_as_percent_of_the_mean_size": 0.2, "mean_absolute_difference_in_changes_between_members_as_percent_of_their_mean_size": 8.9}}}, {"quantity": "shift of the named atom's line from the free molecule's, in eV", "methods_and_checks": ["Plane-wave PAW DFT in VASP 6.6.1, as the difference of total energies with and without a core hole, corrected on a surface for the hole's periodic images. Each functional takes the same structure, which r²SCAN+rVV10 in our DFT code relaxed, mostly from a learned potential's proposal. Each element's binding energies are tied to one measured line, so the functionals' agreement on their size shows little, and it's their changes between members that test them. The runs have a frozen core, and on our test molecules r²SCAN's 2p shifts of Al, Si, P and S were on average 6 to 7% larger than all-electron PySCF's, by up to 0.6 eV, and some metals' were off by as large a share or more. A small shift whose initial- and final-state parts nearly cancel can be off by a larger one. A member with unlike atoms of an element gives the sort that its note names. Unless the quantity names an element, that atom can be of another element from one member to the next, as the one that binds comes first. Outside metals each face has its own zero, its vacuum level, so a change of binding energy between faces includes that of their potentials, and spectra wouldn't show it as it stands. Members can differ in their site and coverage, and their own records have the known errors."], "members": [{"member": "SiH2Cl2", "note": "2p3/2 of Si in ClH2Si, bonded to 2 H and Cl, and to O of the surface; counted from free SiH2Cl2's Si bonded to 2 H and 2 Cl; its sort is unchecked against measurements", "r²SCAN": -2.07, "HSE06": -2.03, "PBEsol": -2.12}, {"member": "SiHCl3", "note": "2p3/2 of Si in Cl2HSi, bonded to H and 2 Cl, and to O of the surface; counted from free SiHCl3's Si bonded to H and 3 Cl; its sort is unchecked against measurements", "r²SCAN": -1.64, "HSE06": -1.58, "PBEsol": -1.7}, {"member": "SiCl4", "note": "2p3/2 of Si in Cl3Si, bonded to 3 Cl, and to O of the surface; counted from free SiCl4's Si bonded to 4 Cl; its sort is unchecked against measurements", "r²SCAN": -1.85, "HSE06": -1.82, "PBEsol": -1.94}], "agreement": {"margin": 0.1, "all methods": {"on_each_member's_sign": {"agree": 3, "disagree": 0}, "on_each_pair's_order": {"agree": 3, "disagree": 0}}, "HSE06 against r²SCAN": {"on_each_member's_sign": {"agree": 3, "disagree": 0}, "on_each_pair's_order": {"agree": 3, "disagree": 0}, "mean_difference": 0.0433, "mean_absolute_difference_as_percent_of_the_mean_size": 2.3, "mean_absolute_difference_in_changes_between_members_as_percent_of_their_mean_size": 7.0}, "PBEsol against r²SCAN": {"on_each_member's_sign": {"agree": 3, "disagree": 0}, "on_each_pair's_order": {"agree": 3, "disagree": 0}, "mean_difference": -0.0667, "mean_absolute_difference_as_percent_of_the_mean_size": 3.6, "mean_absolute_difference_in_changes_between_members_as_percent_of_their_mean_size": 9.3}}}, {"quantity": "Cl 2p3/2 binding energy from the clean face's vacuum level, in eV", "methods_and_checks": ["Plane-wave PAW DFT in VASP 6.6.1, as the difference of total energies with and without a core hole, corrected on a surface for the hole's periodic images. Each functional takes the same structure, which r²SCAN+rVV10 in our DFT code relaxed, mostly from a learned potential's proposal. Each element's binding energies are tied to one measured line, so the functionals' agreement on their size shows little, and it's their changes between members that test them. The runs have a frozen core, and on our test molecules r²SCAN's 2p shifts of Al, Si, P and S were on average 6 to 7% larger than all-electron PySCF's, by up to 0.6 eV, and some metals' were off by as large a share or more. A small shift whose initial- and final-state parts nearly cancel can be off by a larger one. A member with unlike atoms of an element gives the sort that its note names. Unless the quantity names an element, that atom can be of another element from one member to the next, as the one that binds comes first. Outside metals each face has its own zero, its vacuum level, so a change of binding energy between faces includes that of their potentials, and spectra wouldn't show it as it stands. Members can differ in their site and coverage, and their own records have the known errors."], "members": [{"member": "SiH2Cl2", "note": "2p3/2 of Cl, bonded to Ga of the surface; its sort is unchecked against measurements", "r²SCAN": 203.51, "HSE06": 203.54, "PBEsol": 203.48}, {"member": "SiHCl3", "note": "2p3/2 of Cl, bonded to Ga of the surface; its sort is unchecked against measurements", "r²SCAN": 203.52, "HSE06": 203.56, "PBEsol": 203.48}, {"member": "SiCl4", "note": "2p3/2 of Cl, bonded to Ga of the surface; its sort is unchecked against measurements", "r²SCAN": 203.04, "HSE06": 203.04, "PBEsol": 203.06}], "agreement": {"margin": 0.1, "all methods": {"on_each_member's_sign": {"agree": 3, "disagree": 0}, "on_each_pair's_order": {"agree": 2, "disagree": 0, "too_close_to_tell": 1}}, "HSE06 against r²SCAN": {"on_each_member's_sign": {"agree": 3, "disagree": 0}, "on_each_pair's_order": {"agree": 2, "disagree": 0, "too_close_to_tell": 1}, "mean_difference": 0.0233, "mean_absolute_difference_as_percent_of_the_mean_size": 0.0, "mean_absolute_difference_in_changes_between_members_as_percent_of_their_mean_size": 8.3}, "PBEsol against r²SCAN": {"on_each_member's_sign": {"agree": 3, "disagree": 0}, "on_each_pair's_order": {"agree": 2, "disagree": 0, "too_close_to_tell": 1}, "mean_difference": -0.0167, "mean_absolute_difference_as_percent_of_the_mean_size": 0.0, "mean_absolute_difference_in_changes_between_members_as_percent_of_their_mean_size": 12.5}}}, {"quantity": "shift from the substrate's own line, of a surface atom that the species has changed, in eV", "methods_and_checks": ["Plane-wave PAW DFT in VASP 6.6.1, as the difference of total energies with and without a core hole, corrected on a surface for the hole's periodic images. Each functional takes the same structure, which r²SCAN+rVV10 in our DFT code relaxed, mostly from a learned potential's proposal. Each element's binding energies are tied to one measured line, so the functionals' agreement on their size shows little, and it's their changes between members that test them. The runs have a frozen core, and on our test molecules r²SCAN's 2p shifts of Al, Si, P and S were on average 6 to 7% larger than all-electron PySCF's, by up to 0.6 eV, and some metals' were off by as large a share or more. A small shift whose initial- and final-state parts nearly cancel can be off by a larger one. A member with unlike atoms of an element gives the sort that its note names. Unless the quantity names an element, that atom can be of another element from one member to the next, as the one that binds comes first. Outside metals each face has its own zero, its vacuum level, so a change of binding energy between faces includes that of their potentials, and spectra wouldn't show it as it stands. Members can differ in their site and coverage, and their own records have the known errors."], "members": [{"member": "SiH2Cl2", "note": "1s of surface O bonded to Zn and Ga, and to Si of the species; its sort is unchecked against measurements", "r²SCAN": 1.78, "HSE06": 1.77, "PBEsol": 1.72}, {"member": "SiHCl3", "note": "1s of surface O bonded to Zn and Ga, and to Si of the species; its sort is unchecked against measurements", "r²SCAN": 2.1, "HSE06": 2.12, "PBEsol": 2.02}, {"member": "SiCl4", "note": "1s of surface O bonded to Ga, and to Si of the species; its sort is unchecked against measurements", "r²SCAN": 1.75, "HSE06": 1.77, "PBEsol": 1.62}], "agreement": {"margin": 0.1, "all methods": {"on_each_member's_sign": {"agree": 3, "disagree": 0}, "on_each_pair's_order": {"agree": 2, "disagree": 0, "too_close_to_tell": 1}}, "HSE06 against r²SCAN": {"on_each_member's_sign": {"agree": 3, "disagree": 0}, "on_each_pair's_order": {"agree": 2, "disagree": 0, "too_close_to_tell": 1}, "mean_difference": 0.01, "mean_absolute_difference_as_percent_of_the_mean_size": 0.9, "mean_absolute_difference_in_changes_between_members_as_percent_of_their_mean_size": 8.6}, "PBEsol against r²SCAN": {"on_each_member's_sign": {"agree": 3, "disagree": 0}, "on_each_pair's_order": {"agree": 2, "disagree": 0, "too_close_to_tell": 1}, "mean_difference": -0.09, "mean_absolute_difference_as_percent_of_the_mean_size": 4.8, "mean_absolute_difference_in_changes_between_members_as_percent_of_their_mean_size": 20.0}}}]}